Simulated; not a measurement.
{"material": "amorphous La₀.₇Ga₀.₃O₁.₅ on GaN", "family": "amorphous insulators on GaN and silicon carbide", "design": {"channel": "GaN", "host": "La", "guest": "Ga", "share": 0.3, "nitrogen": 0}, "what": "one periodic stack of amorphous La₀.₇Ga₀.₃O₁.₅ and GaN(0001), with two interfaces", "formula": "Ga132La28H18N120O69", "method": "Quenched from the melt with the learned potential PET-MAD, and partly relaxed in r²SCAN with the channel's inner planes held. The barriers use this stack's line-up, HSE06 edges for the channel, and dielectric-dependent PBE0 edges for the vibrating glass. The channel is two mirrored halves, whose backs are capped with hydrogen and face each other across a gap.", "check_against_measurements": {"summary": "Barriers for holes were compared with 18 photoemission values from three groups, mostly of simple oxides on GaN. A change of insulator within one group's values was 0.63 eV off, against 1.03 eV for predicting no change, but among the metal oxides alone it was hardly better than predicting no change. Barriers for electrons failed the same check (1.6 eV off, no better than no change), and oxynitrides, the interface's own dipole and the other properties are unchecked.", "properties": {"barrier for holes": {"bar": "missed, with an error in a change of 0.63 eV, where 0.5 was allowed and predicting no change gives 1.03", "least_change_taken_as_resolved": "0.65 eV"}}, "failed": {"barrier for electrons": "an error in a change of 1.63 eV, against a bar of 0.50 and 1.60 for predicting no change"}}, "known_limit": "Against 12 measured cases on GaN and SiC, ten of this method's conduction edges were within about 0.8 eV, as often high as low. MgO's was about 3 eV too low, and that of an oxide of Al and Ti 1.5 eV too high. So a change in the barrier for electrons between insulators was no better than predicting none.", "caveats": ["By our own rule, a cell is partly crystallised if its cations' strongest Bragg peak is over half a perfect crystal's. Glassy ones have 0.15 to 0.4 of it, and some lie between.", "The hybrid's gaps of these glasses can miss those of real films by about 2 eV either way. Silica's is 9.9 eV against a measured 8.9 (Afanas'ev and Stesmans, 2000), and MgO's barriers on GaN are 2.3 eV for holes and 0.1 for electrons, against a measured 1.2 and 2.8 (Supardan and colleagues, 2019)."], "against_photoemission": "This very pair wasn't compared. In the check's La₂O₃ on GaN, the barrier for holes is 0.97 eV below one group's measured value. This design may miss by another amount.", "quench_ps": 13.8, "partly_crystallised": false, "strongest_bragg_peak_of_the_cations": 0.275, "barriers_ev": {"electrons": 1.709, "holes": 0.442}, "r2scan_gap_at_one_k_point_ev": 2.094, "largest_force_left_ev_angstrom": 0.182, "structure_from_learned_potential": {"lattice_angstrom": [[9.567, 5.524, 0.0], [-9.567, 5.524, 0.0], [0.0, 0.0, 47.2]], "sites_fractional": [["Ga", 0.9999, 0.503, 0.5904], ["Ga", 0.1693, 0.8383, 0.5948], ["Ga", 0.0031, 0.0013, 0.593], ["Ga", 0.1632, 0.3349, 0.5954], ["Ga", 0.3316, 0.6671, 0.5936], ["Ga", 0.3332, 0.1691, 0.5945], ["Ga", 0.4961, 0.5003, 0.5974], ["Ga", 0.666, 0.8305, 0.5854], ["Ga", 0.5031, 0.0003, 0.5961], ["Ga", 0.6673, 0.3331, 0.596], ["Ga", 0.8359, 0.6645, 0.5938], ["Ga", 0.8278, 0.1596, 0.5957], ["N", 0.1691, 0.6727, 0.5795], ["N", 0.337, 0.0029, 0.5816], ["N", 0.1659, 0.1694, 0.5808], ["N", 0.3311, 0.4993, 0.5814], ["N", 0.5, 0.8332, 0.5803], ["N", 0.5006, 0.3364, 0.5822], ["N", 0.666, 0.6628, 0.5809], ["N", 0.8348, 0.998, 0.5802], ["N", 0.6659, 0.1659, 0.5813], ["N", 0.8297, 0.4987, 0.5797], ["N", 0.0011, 0.8341, 0.5809], ["N", 0.9952, 0.3291, 0.5812], ["Ga", 0.1673, 0.6682, 0.5387], ["Ga", 0.334, 0.0005, 0.5399], ["Ga", 0.1675, 0.1678, 0.5394], ["Ga", 0.3332, 0.4994, 0.5399], ["Ga", 0.4976, 0.8337, 0.5384], ["Ga", 0.5005, 0.3338, 0.5403], ["Ga", 0.6661, 0.6632, 0.5387], ["Ga", 0.8356, 0.0023, 0.5382], ["Ga", 0.6665, 0.1669, 0.54], ["Ga", 0.8319, 0.499, 0.5388], ["Ga", 0.0006, 0.8331, 0.5393], ["Ga", 0.9996, 0.3321, 0.5395], ["N", 0.0, 0.5, 0.5259], ["N", 0.1667, 0.8333, 0.5259], ["N", 0.0, 0.0, 0.5259], ["N", 0.1667, 0.3333, 0.5259], ["N", 0.3333, 0.6667, 0.5259], ["N", 0.3333, 0.1667, 0.5259], ["N", 0.5, 0.5, 0.5259], ["N", 0.6667, 0.8333, 0.5259], ["N", 0.5, 0.0, 0.5259], ["N", 0.6667, 0.3333, 0.5259], ["N", 0.8333, 0.6667, 0.5259], ["N", 0.8333, 0.1667, 0.5259], ["Ga", 0.0, 0.5, 0.4844], ["Ga", 0.1667, 0.8333, 0.4844], ["Ga", 0.0, 0.0, 0.4844], ["Ga", 0.1667, 0.3333, 0.4844], ["Ga", 0.3333, 0.6667, 0.4844], ["Ga", 0.3333, 0.1667, 0.4844], ["Ga", 0.5, 0.5, 0.4844], ["Ga", 0.6667, 0.8333, 0.4844], ["Ga", 0.5, 0.0, 0.4844], ["Ga", 0.6667, 0.3333, 0.4844], ["Ga", 0.8333, 0.6667, 0.4844], ["Ga", 0.8333, 0.1667, 0.4844], ["N", 0.1667, 0.6667, 0.4708], ["N", 0.3333, 1.0, 0.4708], ["N", 0.1667, 0.1667, 0.4708], ["N", 0.3333, 0.5, 0.4708], ["N", 0.5, 0.8333, 0.4708], ["N", 0.5, 0.3333, 0.4708], ["N", 0.6667, 0.6667, 0.4708], ["N", 0.8333, 1.0, 0.4708], ["N", 0.6667, 0.1667, 0.4708], ["N", 0.8333, 0.5, 0.4708], ["N", 0.0, 0.8333, 0.4708], ["N", 1.0, 0.3333, 0.4708], ["Ga", 0.1667, 0.6667, 0.4294], ["Ga", 0.3333, 1.0, 0.4294], ["Ga", 0.1667, 0.1667, 0.4294], ["Ga", 0.3333, 0.5, 0.4294], ["Ga", 0.5, 0.8333, 0.4294], ["Ga", 0.5, 0.3333, 0.4294], ["Ga", 0.6667, 0.6667, 0.4294], ["Ga", 0.8333, 1.0, 0.4294], ["Ga", 0.6667, 0.1667, 0.4294], ["Ga", 0.8333, 0.5, 0.4294], ["Ga", 0.0, 0.8333, 0.4294], ["Ga", 1.0, 0.3333, 0.4294], ["N", 0.0, 0.5, 0.4158], ["N", 0.1667, 0.8333, 0.4158], ["N", 0.0, 0.0, 0.4158], ["N", 0.1667, 0.3333, 0.4158], ["N", 0.3333, 0.6667, 0.4158], ["N", 0.3333, 0.1667, 0.4158], ["N", 0.5, 0.5, 0.4158], ["N", 0.6667, 0.8333, 0.4158], ["N", 0.5, 0.0, 0.4158], ["N", 0.6667, 0.3333, 0.4158], ["N", 0.8333, 0.6667, 0.4158], ["N", 0.8333, 0.1667, 0.4158], ["Ga", 0.0, 0.5, 0.3743], ["Ga", 0.1667, 0.8333, 0.3743], ["Ga", 0.0, 0.0, 0.3743], ["Ga", 0.1667, 0.3333, 0.3743], ["Ga", 0.3333, 0.6667, 0.3743], ["Ga", 0.3333, 0.1667, 0.3743], ["Ga", 0.5, 0.5, 0.3743], ["Ga", 0.6667, 0.8333, 0.3743], ["Ga", 0.5, 0.0, 0.3743], ["Ga", 0.6667, 0.3333, 0.3743], ["Ga", 0.8333, 0.6667, 0.3743], ["Ga", 0.8333, 0.1667, 0.3743], ["N", 0.1667, 0.6667, 0.3608], ["N", 0.3333, 1.0, 0.3608], ["N", 0.1667, 0.1667, 0.3608], ["N", 0.3333, 0.5, 0.3608], ["N", 0.5, 0.8333, 0.3608], ["N", 0.5, 0.3333, 0.3608], ["N", 0.6667, 0.6667, 0.3608], ["N", 0.8333, 1.0, 0.3608], ["N", 0.6667, 0.1667, 0.3608], ["N", 0.8333, 0.5, 0.3608], ["N", 0.0, 0.8333, 0.3608], ["N", 1.0, 0.3333, 0.3608], ["H", 0.3333, 1.0, 0.3392], ["H", 0.1667, 0.1667, 0.3392], ["H", 0.3333, 0.5, 0.3392], ["H", 0.5, 0.8333, 0.3392], ["H", 0.6667, 0.6667, 0.3392], ["H", 0.6667, 0.1667, 0.3392], ["H", 0.8333, 0.5, 0.3392], ["H", 0.0, 0.8333, 0.3392], ["H", 1.0, 0.3333, 0.3392], ["Ga", 0.0012, 0.5004, 0.0099], ["Ga", 0.1609, 0.8312, 0.998], ["Ga", 0.999, 0.9956, 0.0019], ["Ga", 0.1687, 0.3323, 0.0009], ["Ga", 0.3349, 0.6669, 0.9996], ["Ga", 0.3431, 0.1714, 0.9991], ["Ga", 0.5022, 0.4989, 0.0077], ["Ga", 0.6676, 0.8354, 0.9994], ["Ga", 0.496, 0.9956, 0.9964], ["Ga", 0.6722, 0.3262, 0.9979], ["Ga", 0.8303, 0.6594, 0.9976], ["Ga", 0.8333, 0.1623, 0.998], ["N", 0.17, 0.668, 0.0139], ["N", 0.331, 0.9981, 0.012], ["N", 0.171, 0.1659, 0.0134], ["N", 0.3352, 0.5008, 0.0141], ["N", 0.4999, 0.8328, 0.0129], ["N", 0.5098, 0.3354, 0.0141], ["N", 0.6683, 0.6682, 0.0135], ["N", 0.8326, 0.9989, 0.0138], ["N", 0.6647, 0.1589, 0.0126], ["N", 0.8314, 0.4963, 0.0138], ["N", 0.9945, 0.8247, 0.0137], ["N", 0.9996, 0.3308, 0.0142], ["Ga", 0.1698, 0.67, 0.056], ["Ga", 0.3337, 0.9997, 0.0539], ["Ga", 0.1677, 0.166, 0.0549], ["Ga", 0.3323, 0.5005, 0.056], ["Ga", 0.5008, 0.8347, 0.0544], ["Ga", 0.501, 0.3313, 0.0558], ["Ga", 0.6692, 0.6695, 0.0555], ["Ga", 0.833, 0.0001, 0.055], ["Ga", 0.666, 0.1647, 0.054], ["Ga", 0.8299, 0.4996, 0.0558], ["Ga", 0.9996, 0.8318, 0.0548], ["Ga", 0.9991, 0.33, 0.0561], ["N", 0.0, 0.5, 0.0686], ["N", 0.1667, 0.8333, 0.0686], ["N", 0.0, 0.0, 0.0686], ["N", 0.1667, 0.3333, 0.0686], ["N", 0.3333, 0.6667, 0.0686], ["N", 0.3333, 0.1667, 0.0686], ["N", 0.5, 0.5, 0.0686], ["N", 0.6667, 0.8333, 0.0686], ["N", 0.5, 0.0, 0.0686], ["N", 0.6667, 0.3333, 0.0686], ["N", 0.8333, 0.6667, 0.0686], ["N", 0.8333, 0.1667, 0.0686], ["Ga", 0.0, 0.5, 0.11], ["Ga", 0.1667, 0.8333, 0.11], ["Ga", 0.0, 0.0, 0.11], ["Ga", 0.1667, 0.3333, 0.11], ["Ga", 0.3333, 0.6667, 0.11], ["Ga", 0.3333, 0.1667, 0.11], ["Ga", 0.5, 0.5, 0.11], ["Ga", 0.6667, 0.8333, 0.11], ["Ga", 0.5, 0.0, 0.11], ["Ga", 0.6667, 0.3333, 0.11], ["Ga", 0.8333, 0.6667, 0.11], ["Ga", 0.8333, 0.1667, 0.11], ["N", 0.1667, 0.6667, 0.1236], ["N", 0.3333, 1.0, 0.1236], ["N", 0.1667, 0.1667, 0.1236], ["N", 0.3333, 0.5, 0.1236], ["N", 0.5, 0.8333, 0.1236], ["N", 0.5, 0.3333, 0.1236], ["N", 0.6667, 0.6667, 0.1236], ["N", 0.8333, 1.0, 0.1236], ["N", 0.6667, 0.1667, 0.1236], ["N", 0.8333, 0.5, 0.1236], ["N", 0.0, 0.8333, 0.1236], ["N", 1.0, 0.3333, 0.1236], ["Ga", 0.1667, 0.6667, 0.1651], ["Ga", 0.3333, 1.0, 0.1651], ["Ga", 0.1667, 0.1667, 0.1651], ["Ga", 0.3333, 0.5, 0.1651], ["Ga", 0.5, 0.8333, 0.1651], ["Ga", 0.5, 0.3333, 0.1651], ["Ga", 0.6667, 0.6667, 0.1651], ["Ga", 0.8333, 1.0, 0.1651], ["Ga", 0.6667, 0.1667, 0.1651], ["Ga", 0.8333, 0.5, 0.1651], ["Ga", 0.0, 0.8333, 0.1651], ["Ga", 1.0, 0.3333, 0.1651], ["N", 0.0, 0.5, 0.1786], ["N", 0.1667, 0.8333, 0.1786], ["N", 0.0, 0.0, 0.1786], ["N", 0.1667, 0.3333, 0.1786], ["N", 0.3333, 0.6667, 0.1786], ["N", 0.3333, 0.1667, 0.1786], ["N", 0.5, 0.5, 0.1786], ["N", 0.6667, 0.8333, 0.1786], ["N", 0.5, 0.0, 0.1786], ["N", 0.6667, 0.3333, 0.1786], ["N", 0.8333, 0.6667, 0.1786], ["N", 0.8333, 0.1667, 0.1786], ["Ga", 0.0, 0.5, 0.2201], ["Ga", 0.1667, 0.8333, 0.2201], ["Ga", 0.0, 0.0, 0.2201], ["Ga", 0.1667, 0.3333, 0.2201], ["Ga", 0.3333, 0.6667, 0.2201], ["Ga", 0.3333, 0.1667, 0.2201], ["Ga", 0.5, 0.5, 0.2201], ["Ga", 0.6667, 0.8333, 0.2201], ["Ga", 0.5, 0.0, 0.2201], ["Ga", 0.6667, 0.3333, 0.2201], ["Ga", 0.8333, 0.6667, 0.2201], ["Ga", 0.8333, 0.1667, 0.2201], ["N", 0.1667, 0.6667, 0.2337], ["N", 0.3333, 1.0, 0.2337], ["N", 0.1667, 0.1667, 0.2337], ["N", 0.3333, 0.5, 0.2337], ["N", 0.5, 0.8333, 0.2337], ["N", 0.5, 0.3333, 0.2337], ["N", 0.6667, 0.6667, 0.2337], ["N", 0.8333, 1.0, 0.2337], ["N", 0.6667, 0.1667, 0.2337], ["N", 0.8333, 0.5, 0.2337], ["N", 0.0, 0.8333, 0.2337], ["N", 1.0, 0.3333, 0.2337], ["H", 0.3333, 1.0, 0.2553], ["H", 0.1667, 0.1667, 0.2553], ["H", 0.3333, 0.5, 0.2553], ["H", 0.5, 0.8333, 0.2553], ["H", 0.6667, 0.6667, 0.2553], ["H", 0.6667, 0.1667, 0.2553], ["H", 0.8333, 0.5, 0.2553], ["H", 0.0, 0.8333, 0.2553], ["H", 1.0, 0.3333, 0.2553], ["O", 0.34, 0.7345, 0.7604], ["O", 0.522, 0.6337, 0.7976], ["Ga", 0.6882, 0.444, 0.8336], ["La", 0.4892, 0.9574, 0.7368], ["O", 0.9351, 0.268, 0.698], ["Ga", 0.2661, 0.9991, 0.8007], ["O", 0.3832, 0.2225, 0.9616], ["La", 0.1515, 0.969, 0.7391], ["O", 0.467, 0.483, 0.6977], ["O", 0.29, 0.5593, 0.8453], ["O", 0.1869, 0.1874, 0.6879], ["La", 0.3231, 0.534, 0.6692], ["O", 0.9636, 0.012, 0.7576], ["O", 0.1536, 0.3233, 0.6352], ["O", 0.668, 0.5163, 0.747], ["O", 0.9948, 0.9841, 0.9637], ["O", 0.2841, 0.9099, 0.7103], ["O", 0.4975, 0.5234, 0.6357], ["O", 0.6647, 0.8292, 0.9596], ["La", 0.1527, 0.6438, 0.7268], ["O", 0.3579, 0.0251, 0.7661], ["O", 0.3713, 0.2873, 0.9021], ["O", 0.8559, 0.1785, 0.9597], ["O", 0.0884, 0.9951, 0.847], ["O", 0.9117, 0.2585, 0.8437], ["Ga", 0.1633, 0.1728, 0.6491], ["O", 0.8574, 0.3212, 0.9067], ["Ga", 0.8281, 0.5247, 0.7318], ["La", 0.0835, 0.2639, 0.7326], ["La", 0.3299, 0.4765, 0.8891], ["O", 0.7853, 0.5842, 0.8066], ["O", 0.6593, 0.8548, 0.7497], ["O", 0.5329, 0.1225, 0.884], ["Ga", 0.6356, 0.7454, 0.8265], ["O", 0.6834, 0.3419, 0.6346], ["O", 0.6506, 0.6989, 0.8645], ["O", 0.786, 0.82, 0.6771], ["La", 0.0183, 0.4097, 0.9409], ["La", 0.8956, 0.3293, 0.7915], ["O", 0.7904, 0.4169, 0.6992], ["O", 0.5508, 0.8507, 0.8409], ["La", 0.812, 0.7346, 0.7712], ["La", 0.6527, 0.1038, 0.8452], ["O", 0.5037, 0.5507, 0.9303], ["Ga", 0.3706, 0.2919, 0.7046], ["Ga", 0.6034, 0.8255, 0.8785], ["O", 0.1399, 0.5954, 0.6793], ["O", 0.4701, 0.7595, 0.6981], ["La", 0.2862, 0.8169, 0.9283], ["La", 0.3186, 0.7391, 0.8164], ["La", 0.3455, 0.1598, 0.8605], ["La", 0.9917, 0.1286, 0.8754], ["La", 0.5735, 0.3882, 0.9314], ["La", 0.3863, 0.0378, 0.6646], ["La", 0.0273, 0.0818, 0.8075], ["La", 0.4753, 0.6313, 0.7384], ["Ga", 0.7946, 0.0171, 0.764], ["O", 0.0117, 0.5247, 0.6284], ["La", 0.9549, 0.7508, 0.84], ["O", 0.7912, 0.6253, 0.9598], ["Ga", 0.768, 0.2422, 0.7176], ["O", 0.3207, 0.6763, 0.6322], ["O", 0.0942, 0.6546, 0.8316], ["O", 0.6887, 0.3143, 0.9597], ["O", 0.8399, 0.6708, 0.633], ["O", 0.8202, 0.8501, 0.8146], ["O", 0.4742, 0.7697, 0.9072], ["O", 0.4847, 0.2502, 0.6852], ["O", 0.1725, 0.8412, 0.6348], ["O", 0.7917, 0.081, 0.7997], ["O", 0.509, 0.9813, 0.6345], ["Ga", 0.1588, 0.6761, 0.6452], ["O", 0.1359, 0.7987, 0.9601], ["O", 0.8477, 0.1864, 0.7476], ["O", 0.6289, 0.2142, 0.7452], ["O", 0.0811, 0.8841, 0.7897], ["O", 0.943, 0.4731, 0.751], ["O", 0.3353, 0.6693, 0.9603], ["O", 0.4798, 0.9784, 0.9576], ["O", 0.2424, 0.4907, 0.7226], ["O", 0.1692, 0.3471, 0.963], ["O", 0.1126, 0.3114, 0.9065], ["La", 0.8853, 0.3339, 0.6571], ["O", 0.7429, 0.0025, 0.8871], ["La", 0.8552, 0.8207, 0.9338], ["La", 0.5186, 0.2854, 0.7725], ["O", 0.8133, 0.1234, 0.6337], ["O", 0.5022, 0.3827, 0.8379], ["O", 0.3682, 0.9738, 0.8279], ["O", 0.3098, 0.16, 0.6334], ["La", 0.6507, 0.9266, 0.667], ["Ga", 0.4987, 0.7029, 0.9426], ["Ga", 0.9032, 0.8346, 0.6507], ["O", 0.0128, 0.0032, 0.6337], ["O", 0.1481, 0.5952, 0.9071], ["O", 0.311, 0.2391, 0.7409], ["O", 0.105, 0.3136, 0.7855], ["O", 0.9616, 0.7211, 0.7329], ["La", 0.0032, 0.4711, 0.8684], ["O", 0.819, 0.5175, 0.8622], ["La", 0.6439, 0.4808, 0.6661], ["O", 0.0303, 0.9885, 0.9063], ["La", 0.1787, 0.1714, 0.9382], ["La", 0.6767, 0.116, 0.9268], ["La", 0.3222, 0.4125, 0.8141], ["O", 0.6738, 0.287, 0.8133], ["O", 0.6367, 0.084, 0.6954], ["O", 0.2886, 0.1773, 0.8033], ["O", 0.2141, 0.2819, 0.8534]]}, "structure_after_r2scan": {"lattice_angstrom": [[9.567, 5.524, 0.0], [-9.567, 5.524, 0.0], [0.0, 0.0, 47.2]], "sites_fractional": [["Ga", 0.9986, 0.5044, 0.5898], ["Ga", 0.1682, 0.8391, 0.5953], ["Ga", 0.0025, 0.0022, 0.5932], ["Ga", 0.1631, 0.3363, 0.5958], ["Ga", 0.3299, 0.668, 0.5936], ["Ga", 0.3323, 0.1695, 0.5953], ["Ga", 0.4951, 0.5011, 0.5974], ["Ga", 0.6654, 0.8314, 0.5865], ["Ga", 0.5037, 0.0009, 0.5973], ["Ga", 0.6666, 0.3337, 0.5962], ["Ga", 0.8344, 0.6649, 0.5946], ["Ga", 0.8283, 0.1622, 0.5959], ["N", 0.1682, 0.6743, 0.5792], ["N", 0.3369, 0.0035, 0.5821], ["N", 0.1657, 0.1704, 0.5809], ["N", 0.3304, 0.5005, 0.5814], ["N", 0.4995, 0.834, 0.5806], ["N", 0.4994, 0.3364, 0.5823], ["N", 0.6651, 0.6638, 0.581], ["N", 0.8341, 0.9993, 0.5804], ["N", 0.6652, 0.1664, 0.5814], ["N", 0.8275, 0.4998, 0.5795], ["N", 0.9999, 0.8344, 0.581], ["N", 0.9957, 0.3312, 0.5811], ["Ga", 0.1673, 0.6686, 0.5388], ["Ga", 0.3342, 0.0007, 0.5405], ["Ga", 0.1676, 0.1681, 0.5397], ["Ga", 0.333, 0.4995, 0.5401], ["Ga", 0.4978, 0.834, 0.5388], ["Ga", 0.5003, 0.3338, 0.5407], ["Ga", 0.6661, 0.6636, 0.5391], ["Ga", 0.8353, 0.0022, 0.5386], ["Ga", 0.6661, 0.1669, 0.5403], ["Ga", 0.8312, 0.4992, 0.539], ["Ga", 0.0004, 0.8329, 0.5396], ["Ga", 0.9997, 0.3322, 0.5397], ["N", 0.0, 0.5, 0.5259], ["N", 0.1667, 0.8333, 0.5259], ["N", 0.0, 0.0, 0.5259], ["N", 0.1667, 0.3333, 0.5259], ["N", 0.3333, 0.6667, 0.5259], ["N", 0.3333, 0.1667, 0.5259], ["N", 0.5, 0.5, 0.5259], ["N", 0.6667, 0.8333, 0.5259], ["N", 0.5, 0.0, 0.5259], ["N", 0.6667, 0.3333, 0.5259], ["N", 0.8333, 0.6667, 0.5259], ["N", 0.8333, 0.1667, 0.5259], ["Ga", 0.0, 0.5, 0.4844], ["Ga", 0.1667, 0.8333, 0.4844], ["Ga", 0.0, 0.0, 0.4844], ["Ga", 0.1667, 0.3333, 0.4844], ["Ga", 0.3333, 0.6667, 0.4844], ["Ga", 0.3333, 0.1667, 0.4844], ["Ga", 0.5, 0.5, 0.4844], ["Ga", 0.6667, 0.8333, 0.4844], ["Ga", 0.5, 0.0, 0.4844], ["Ga", 0.6667, 0.3333, 0.4844], ["Ga", 0.8333, 0.6667, 0.4844], ["Ga", 0.8333, 0.1667, 0.4844], ["N", 0.1667, 0.6667, 0.4708], ["N", 0.3333, 1.0, 0.4708], ["N", 0.1667, 0.1667, 0.4708], ["N", 0.3333, 0.5, 0.4708], ["N", 0.5, 0.8333, 0.4708], ["N", 0.5, 0.3333, 0.4708], ["N", 0.6667, 0.6667, 0.4708], ["N", 0.8333, 1.0, 0.4708], ["N", 0.6667, 0.1667, 0.4708], ["N", 0.8333, 0.5, 0.4708], ["N", 0.0, 0.8333, 0.4708], ["N", 1.0, 0.3333, 0.4708], ["Ga", 0.1667, 0.6667, 0.4294], ["Ga", 0.3333, 1.0, 0.4294], ["Ga", 0.1667, 0.1667, 0.4294], ["Ga", 0.3333, 0.5, 0.4294], ["Ga", 0.5, 0.8333, 0.4294], ["Ga", 0.5, 0.3333, 0.4294], ["Ga", 0.6667, 0.6667, 0.4294], ["Ga", 0.8333, 1.0, 0.4294], ["Ga", 0.6667, 0.1667, 0.4294], ["Ga", 0.8333, 0.5, 0.4294], ["Ga", 0.0, 0.8333, 0.4294], ["Ga", 1.0, 0.3333, 0.4294], ["N", 0.0, 0.5, 0.4158], ["N", 0.1667, 0.8333, 0.4158], ["N", 0.0, 0.0, 0.4158], ["N", 0.1667, 0.3333, 0.4158], ["N", 0.3333, 0.6667, 0.4158], ["N", 0.3333, 0.1667, 0.4158], ["N", 0.5, 0.5, 0.4158], ["N", 0.6667, 0.8333, 0.4158], ["N", 0.5, 0.0, 0.4158], ["N", 0.6667, 0.3333, 0.4158], ["N", 0.8333, 0.6667, 0.4158], ["N", 0.8333, 0.1667, 0.4158], ["Ga", 0.0, 0.5, 0.3743], ["Ga", 0.1667, 0.8333, 0.3743], ["Ga", 0.0, 0.0, 0.3743], ["Ga", 0.1667, 0.3333, 0.3743], ["Ga", 0.3333, 0.6667, 0.3743], ["Ga", 0.3333, 0.1667, 0.3743], ["Ga", 0.5, 0.5, 0.3743], ["Ga", 0.6667, 0.8333, 0.3743], ["Ga", 0.5, 0.0, 0.3743], ["Ga", 0.6667, 0.3333, 0.3743], ["Ga", 0.8333, 0.6667, 0.3743], ["Ga", 0.8333, 0.1667, 0.3743], ["N", 0.1667, 0.6667, 0.3608], ["N", 0.3333, 1.0, 0.3608], ["N", 0.1667, 0.1667, 0.3608], ["N", 0.3333, 0.5, 0.3608], ["N", 0.5, 0.8333, 0.3608], ["N", 0.5, 0.3333, 0.3608], ["N", 0.6667, 0.6667, 0.3608], ["N", 0.8333, 1.0, 0.3608], ["N", 0.6667, 0.1667, 0.3608], ["N", 0.8333, 0.5, 0.3608], ["N", 0.0, 0.8333, 0.3608], ["N", 1.0, 0.3333, 0.3608], ["H", 0.3333, 1.0, 0.3392], ["H", 0.1667, 0.1667, 0.3392], ["H", 0.3333, 0.5, 0.3392], ["H", 0.5, 0.8333, 0.3392], ["H", 0.6667, 0.6667, 0.3392], ["H", 0.6667, 0.1667, 0.3392], ["H", 0.8333, 0.5, 0.3392], ["H", 0.0, 0.8333, 0.3392], ["H", 1.0, 0.3333, 0.3392], ["Ga", 0.0016, 0.501, 0.0092], ["Ga", 0.1634, 0.8344, 0.9982], ["Ga", 0.0001, 0.9969, 0.0014], ["Ga", 0.1685, 0.3328, 0.0014], ["Ga", 0.3356, 0.6667, 0.9989], ["Ga", 0.3435, 0.1717, 0.9988], ["Ga", 0.5033, 0.4991, 0.0067], ["Ga", 0.6669, 0.8351, 0.9984], ["Ga", 0.4966, 0.9961, 0.9967], ["Ga", 0.6729, 0.3273, 0.9971], ["Ga", 0.8335, 0.6628, 0.9976], ["Ga", 0.8345, 0.1641, 0.9981], ["N", 0.1709, 0.6686, 0.0135], ["N", 0.3331, 0.0001, 0.0125], ["N", 0.1718, 0.1665, 0.0136], ["N", 0.3367, 0.5015, 0.0142], ["N", 0.5001, 0.8323, 0.0129], ["N", 0.5107, 0.3358, 0.014], ["N", 0.6691, 0.6691, 0.0132], ["N", 0.8324, 0.9985, 0.0135], ["N", 0.6655, 0.1606, 0.0126], ["N", 0.8321, 0.4972, 0.0136], ["N", 0.9968, 0.8272, 0.014], ["N", 0.9999, 0.3319, 0.0147], ["Ga", 0.17, 0.6701, 0.0555], ["Ga", 0.3339, 0.0001, 0.0538], ["Ga", 0.1677, 0.1658, 0.0547], ["Ga", 0.3328, 0.5008, 0.0556], ["Ga", 0.5009, 0.8346, 0.054], ["Ga", 0.5013, 0.3316, 0.0554], ["Ga", 0.669, 0.6696, 0.055], ["Ga", 0.8327, 0.9998, 0.0545], ["Ga", 0.6659, 0.165, 0.0537], ["Ga", 0.8299, 0.4995, 0.0553], ["Ga", 0.9998, 0.8323, 0.0546], ["Ga", 0.999, 0.3303, 0.056], ["N", 0.0, 0.5, 0.0686], ["N", 0.1667, 0.8333, 0.0686], ["N", 0.0, 0.0, 0.0686], ["N", 0.1667, 0.3333, 0.0686], ["N", 0.3333, 0.6667, 0.0686], ["N", 0.3333, 0.1667, 0.0686], ["N", 0.5, 0.5, 0.0686], ["N", 0.6667, 0.8333, 0.0686], ["N", 0.5, 0.0, 0.0686], ["N", 0.6667, 0.3333, 0.0686], ["N", 0.8333, 0.6667, 0.0686], ["N", 0.8333, 0.1667, 0.0686], ["Ga", 0.0, 0.5, 0.11], ["Ga", 0.1667, 0.8333, 0.11], ["Ga", 0.0, 0.0, 0.11], ["Ga", 0.1667, 0.3333, 0.11], ["Ga", 0.3333, 0.6667, 0.11], ["Ga", 0.3333, 0.1667, 0.11], ["Ga", 0.5, 0.5, 0.11], ["Ga", 0.6667, 0.8333, 0.11], ["Ga", 0.5, 0.0, 0.11], ["Ga", 0.6667, 0.3333, 0.11], ["Ga", 0.8333, 0.6667, 0.11], ["Ga", 0.8333, 0.1667, 0.11], ["N", 0.1667, 0.6667, 0.1236], ["N", 0.3333, 1.0, 0.1236], ["N", 0.1667, 0.1667, 0.1236], ["N", 0.3333, 0.5, 0.1236], ["N", 0.5, 0.8333, 0.1236], ["N", 0.5, 0.3333, 0.1236], ["N", 0.6667, 0.6667, 0.1236], ["N", 0.8333, 1.0, 0.1236], ["N", 0.6667, 0.1667, 0.1236], ["N", 0.8333, 0.5, 0.1236], ["N", 0.0, 0.8333, 0.1236], ["N", 1.0, 0.3333, 0.1236], ["Ga", 0.1667, 0.6667, 0.1651], ["Ga", 0.3333, 1.0, 0.1651], ["Ga", 0.1667, 0.1667, 0.1651], ["Ga", 0.3333, 0.5, 0.1651], ["Ga", 0.5, 0.8333, 0.1651], ["Ga", 0.5, 0.3333, 0.1651], ["Ga", 0.6667, 0.6667, 0.1651], ["Ga", 0.8333, 1.0, 0.1651], ["Ga", 0.6667, 0.1667, 0.1651], ["Ga", 0.8333, 0.5, 0.1651], ["Ga", 0.0, 0.8333, 0.1651], ["Ga", 1.0, 0.3333, 0.1651], ["N", 0.0, 0.5, 0.1786], ["N", 0.1667, 0.8333, 0.1786], ["N", 0.0, 0.0, 0.1786], ["N", 0.1667, 0.3333, 0.1786], ["N", 0.3333, 0.6667, 0.1786], ["N", 0.3333, 0.1667, 0.1786], ["N", 0.5, 0.5, 0.1786], ["N", 0.6667, 0.8333, 0.1786], ["N", 0.5, 0.0, 0.1786], ["N", 0.6667, 0.3333, 0.1786], ["N", 0.8333, 0.6667, 0.1786], ["N", 0.8333, 0.1667, 0.1786], ["Ga", 0.0, 0.5, 0.2201], ["Ga", 0.1667, 0.8333, 0.2201], ["Ga", 0.0, 0.0, 0.2201], ["Ga", 0.1667, 0.3333, 0.2201], ["Ga", 0.3333, 0.6667, 0.2201], ["Ga", 0.3333, 0.1667, 0.2201], ["Ga", 0.5, 0.5, 0.2201], ["Ga", 0.6667, 0.8333, 0.2201], ["Ga", 0.5, 0.0, 0.2201], ["Ga", 0.6667, 0.3333, 0.2201], ["Ga", 0.8333, 0.6667, 0.2201], ["Ga", 0.8333, 0.1667, 0.2201], ["N", 0.1667, 0.6667, 0.2337], ["N", 0.3333, 1.0, 0.2337], ["N", 0.1667, 0.1667, 0.2337], ["N", 0.3333, 0.5, 0.2337], ["N", 0.5, 0.8333, 0.2337], ["N", 0.5, 0.3333, 0.2337], ["N", 0.6667, 0.6667, 0.2337], ["N", 0.8333, 1.0, 0.2337], ["N", 0.6667, 0.1667, 0.2337], ["N", 0.8333, 0.5, 0.2337], ["N", 0.0, 0.8333, 0.2337], ["N", 1.0, 0.3333, 0.2337], ["H", 0.3333, 1.0, 0.2553], ["H", 0.1667, 0.1667, 0.2553], ["H", 0.3333, 0.5, 0.2553], ["H", 0.5, 0.8333, 0.2553], ["H", 0.6667, 0.6667, 0.2553], ["H", 0.6667, 0.1667, 0.2553], ["H", 0.8333, 0.5, 0.2553], ["H", 0.0, 0.8333, 0.2553], ["H", 1.0, 0.3333, 0.2553], ["O", 0.3186, 0.7255, 0.7605], ["O", 0.4889, 0.6226, 0.7968], ["Ga", 0.6599, 0.4369, 0.8351], ["La", 0.4666, 0.9491, 0.7384], ["O", 0.8827, 0.2127, 0.695], ["Ga", 0.2375, 0.9886, 0.8007], ["O", 0.385, 0.2242, 0.9617], ["La", 0.1308, 0.9651, 0.7383], ["O", 0.4562, 0.4789, 0.6981], ["O", 0.2643, 0.5507, 0.8442], ["O", 0.1719, 0.1811, 0.6882], ["La", 0.326, 0.546, 0.6696], ["O", 0.9435, 0.0081, 0.7575], ["O", 0.1536, 0.3272, 0.6354], ["O", 0.6526, 0.5106, 0.7464], ["O", 0.998, 0.9888, 0.9634], ["O", 0.264, 0.9006, 0.7104], ["O", 0.4943, 0.522, 0.6356], ["O", 0.6586, 0.8245, 0.9587], ["La", 0.1355, 0.6398, 0.7262], ["O", 0.3327, 0.0167, 0.7663], ["O", 0.3658, 0.2721, 0.901], ["O", 0.8565, 0.1811, 0.9602], ["O", 0.068, 0.9799, 0.8453], ["O", 0.8952, 0.2562, 0.8416], ["Ga", 0.1603, 0.1747, 0.6493], ["O", 0.8728, 0.2881, 0.9034], ["Ga", 0.8121, 0.5167, 0.7319], ["La", 0.0578, 0.255, 0.7315], ["La", 0.3619, 0.4741, 0.8829], ["O", 0.7503, 0.5713, 0.8067], ["O", 0.6394, 0.8453, 0.7503], ["O", 0.5333, 0.1161, 0.8881], ["Ga", 0.6091, 0.7343, 0.8248], ["O", 0.6819, 0.3425, 0.6348], ["O", 0.6149, 0.6782, 0.8626], ["O", 0.8032, 0.8435, 0.6794], ["La", 0.0259, 0.4126, 0.9386], ["La", 0.8645, 0.3177, 0.7906], ["O", 0.7785, 0.407, 0.6994], ["O", 0.5347, 0.848, 0.8406], ["La", 0.7949, 0.7292, 0.7701], ["La", 0.6397, 0.1043, 0.8469], ["O", 0.5128, 0.5457, 0.9284], ["Ga", 0.3534, 0.2883, 0.7052], ["Ga", 0.5874, 0.8174, 0.8774], ["O", 0.12, 0.5816, 0.6782], ["O", 0.4624, 0.7553, 0.6978], ["La", 0.2843, 0.8162, 0.9273], ["La", 0.3037, 0.7366, 0.8148], ["La", 0.3113, 0.1419, 0.8585], ["La", 0.9784, 0.1545, 0.8791], ["La", 0.5699, 0.3708, 0.9282], ["La", 0.3807, 0.0315, 0.666], ["La", 0.9977, 0.0741, 0.8089], ["La", 0.455, 0.6219, 0.739], ["Ga", 0.7747, 0.0101, 0.7638], ["O", 0.0011, 0.5314, 0.6273], ["La", 0.9304, 0.7404, 0.8385], ["O", 0.8038, 0.6373, 0.96], ["Ga", 0.7385, 0.2281, 0.7171], ["O", 0.3112, 0.6767, 0.6317], ["O", 0.0769, 0.6518, 0.8299], ["O", 0.6912, 0.3165, 0.959], ["O", 0.8281, 0.6749, 0.6337], ["O", 0.7941, 0.8399, 0.814], ["O", 0.4596, 0.7538, 0.9066], ["O", 0.4689, 0.2449, 0.6865], ["O", 0.166, 0.8414, 0.6353], ["O", 0.7647, 0.0716, 0.7992], ["O", 0.5125, 0.9823, 0.6355], ["Ga", 0.1504, 0.6746, 0.645], ["O", 0.1459, 0.8126, 0.9605], ["O", 0.8231, 0.1777, 0.747], ["O", 0.6126, 0.212, 0.7469], ["O", 0.0547, 0.8747, 0.7886], ["O", 0.9296, 0.4675, 0.7505], ["O", 0.3339, 0.6629, 0.9597], ["O", 0.481, 0.9773, 0.9583], ["O", 0.2221, 0.4817, 0.7212], ["O", 0.1681, 0.3497, 0.9639], ["O", 0.1447, 0.3448, 0.9065], ["La", 0.8887, 0.3441, 0.6577], ["O", 0.7323, 0.9851, 0.8881], ["La", 0.8609, 0.8265, 0.933], ["La", 0.497, 0.281, 0.7725], ["O", 0.8173, 0.1336, 0.6339], ["O", 0.4758, 0.3867, 0.8425], ["O", 0.3396, 0.9625, 0.8282], ["O", 0.3082, 0.1619, 0.634], ["La", 0.6735, 0.9558, 0.6705], ["Ga", 0.494, 0.6902, 0.9412], ["Ga", 0.9033, 0.8392, 0.6513], ["O", 0.0112, 0.0059, 0.6334], ["O", 0.1102, 0.6101, 0.9075], ["O", 0.2917, 0.2406, 0.7415], ["O", 0.0769, 0.3043, 0.7841], ["O", 0.9445, 0.7133, 0.7322], ["La", 0.0076, 0.4804, 0.8659], ["O", 0.8008, 0.5062, 0.8622], ["La", 0.6291, 0.4698, 0.6666], ["O", 0.0307, 0.0057, 0.9058], ["La", 0.184, 0.1816, 0.9375], ["La", 0.6744, 0.1009, 0.9275], ["La", 0.2892, 0.4006, 0.8118], ["O", 0.6386, 0.2763, 0.8155], ["O", 0.5933, 0.0727, 0.6968], ["O", 0.2701, 0.1706, 0.8041], ["O", 0.1872, 0.2679, 0.8515]]}, "definitions": "The barrier for holes is the channel's valence edge less the insulator's, and that for electrons is the insulator's conduction edge less the channel's. By our own rule, the glass's valence edge passes over one filled level for every 20 anions, which in oxides usually puts it 0.2 to 0.7 eV under the highest, and with nitrogen can put it further. Its conduction edge passes over up to as many empty levels that are spread over fewer than ten atoms.", "run_times": ["r²SCAN and HSE06 on the channel's crystal (4 atoms): 11 s on 16 vCPUs (Intel Xeon).", "melt, quench and vibrations of the glass with PET-MAD, 6 runs (100 atoms): 1,603 to 2,159 s each on 4 vCPUs (AMD EPYC).", "r²SCAN relaxation of the glass in the DFT code, 6 runs (100 atoms): 119 to 457 s each on 16 vCPUs (AMD EPYC, Intel Xeon).", "levels of the glass in the DFT code, once with HSE06 and twice with dielectric-dependent PBE0, 6 runs (100 atoms): 349 to 1,596 s each on 16 vCPUs (AMD EPYC, Intel Xeon).", "melt and quench of the insulator on the channel with PET-MAD, 10 runs (277 atoms): 1,409 to 2,857 s each on 16 vCPUs (AMD EPYC).", "r²SCAN relaxation of the stack in the DFT code, 10 runs (367 atoms): 384 to 1,024 s each on 16 vCPUs (AMD EPYC, Intel Xeon)."]}